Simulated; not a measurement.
{"formula": "BaBiBS4", "space_group": "C2/m", "property": "point defect", "of": {"defect": "Bi on Ba's site"}, "method": {"name": "DD-RSH-CAM supercell at one k-point, with the atoms held where r²SCAN left them after a search in PBEsol, and corrected for its size", "program": "VASP 6.6.1, with our DFT code for the band gap and the permittivities, and pydefect 0.10.1 for the correction", "known_error": "This sort of defect wasn't checked systematically, but donors' levels deeper than 0.1 eV were 0.4 eV from measured ones on average, and anion vacancies' 0.2 eV."}, "notes": ["Charges from +3 to −1 were calculated, in a supercell of 56 atoms whose images lie 9.9 Å apart. There, at one mean-value k-point, away from Γ, VASP relaxed 20 defect structures with PBEsol, and then, with r²SCAN, the best at each charge that the defect held. A relaxation stops, often at its first step in the second functional, once it is predicted to gain under 4 meV more in the first or 8 meV in the second, and that gain is counted. One that runs out of steps may have up to 50 meV left. The size correction (after Kumagai and Oba) uses a static permittivity taken as 8 to over 200 by axis. In our DFT code's perturbation theory with r²SCAN a polar vibration is too near zero in frequency to fix the permittivity, and that vibration is taken as real and very soft.", "VASP then ran DD-RSH-CAM on four of the defect's structures and on the perfect cell, with the atoms held. Those are the states that were stable in r²SCAN or might become so, and the hybrid hasn't tested any other charge. The valence-band top is the perfect cell's highest level, moved by r²SCAN's step from its k-point to the true top, and the gap of 3.3 eV is DD-RSH-CAM's by our DFT code. These values leave out spin–orbit coupling, which narrows the ground state's gap by 0.31 eV. DD-RSH-CAM's share of exact exchange falls from 100% at short range to 17% at long range, which is the inverse of the crystal's electronic permittivity, and is half way between at 0.4 Å.", "Only the nearest neighbours are listed, so longer bonds may be left out.", "The remaining notes are on the crystal's structure and ground state.", "Without spin–orbit coupling, the gap in r²SCAN of a compound of Pb, Bi or Po can be far wider than the real one, as it is in PbTe and Bi₂Te₃.", "With spin–orbit coupling a gap in r²SCAN is usually too narrow, so it needn't be nearer the real one than the gap without."], "caution": "Some of these results are doubtful; see the notes after them.", "values": {"host_band_gap_eV": 3.26, "stable_charges": null, "transition_levels": [{"charges": "+1/-1", "above_valence_band_eV": null, "below_conduction_band_eV": null}]}, "structure": {"cell": {"a": 15.173, "b": 6.269, "c": 7.676, "beta": 101.29}, "sites": [["Ba", "4i", 0.1805, 0, 0.1905], ["Bi", "4i", 0.4515, 0, 0.2419], ["B", "4i", 0.1041, 0, 0.656], ["S", "4i", 0.0348, 0, 0.82], ["S", "4i", 0.3397, 0, 0.9546], ["S", "8j", 0.1395, 0.2477, 0.5708]], "relaxed_in": "r²SCAN", "starting_structure": "a measured one from the Crystallography Open Database"}, "ground_state": {"method": "r²SCAN", "program": "our DFT code", "energy_above_hull_meV_per_atom": 0, "magnetic_order": "none"}, "notes_on_the_results": {"notes": ["From another starting structure this defect rearranged the whole cell, so a lower form exists, its energies are upper limits, and its levels may be wrong.", "The study in r²SCAN has these doubts. At a charge of −1, but for the move of the conduction-band bottom to HSE06's, electrons are bound hardly more deeply than in the perfect crystal, if at all, and may lie on the host. So that charge isn't counted. Whether a charge more negative than +1 is stable isn't known, since that turns on an energy that this method can't give. The hybrid ran only on its structures, so a level beside a charge of −1 isn't settled here either.", "As the Fermi level rises through the gap, the defect's charge seems to go from +1 to −1. (+1/−1) isn't settled, and came out 2.37 eV above the valence-band top and 0.89 eV below the conduction-band bottom. It takes more than one electron at once (negative U), and there the charge 0 lies 0.24 eV higher.", "Counting from the valence-band top, the study from r²SCAN's energies, in HSE06's gap of 2.8 eV, has (+1/−1) at 2.06 eV. That puts (+1/−1) 0.72 eV below HSE06's conduction-band bottom. Not all of that study's levels are settled.", "At a charge of +1, it has 5 S at 2.65 to 3.29 Å, where Ba had 9 S at 3.24 to 3.47 Å (of which 4 S are now 3.56 to 4.10 Å away), and lies 0.7 Å off the site. At a charge of −1, it has 1 B at 2.51 Å and 4 S at 2.59 to 3.29 Å, where Ba had 9 S at 3.24 to 3.47 Å (of which 5 S are now 3.74 to 4.51 Å away), and lies 1.2 Å off the site."]}, "run_times": {"this_property": ["Our DFT code, r²SCAN DFPT permittivity and Born charges with their ground state (14 atoms, 48 k-points, further k-points of its own for the field's response): 34 s on 16 vCPUs (AMD EPYC).", "Our DFT code, RPA@r²SCAN dielectric matrix at one q-point with its ground state (14 atoms, 3 k-points, 1,493 empty bands, 150 eV screening cutoff): 40 s on 16 vCPUs (AMD EPYC).", "Our DFT code, DD-RSH-CAM single point (14 atoms, 30 k-points): 1.8 min on 16 vCPUs (AMD EPYC).", "Our DFT code, DD-RSH-CAM's screened stand-in single point with band energies (14 atoms, 30 k-points, bands at 5 k-points): 3.0 min on 16 vCPUs (AMD EPYC).", "Our DFT code, r²SCAN single point (14 atoms, 30 k-points): 9 s on 4 vCPUs (AMD EPYC).", "Our DFT code, HSE06 single point with band energies (14 atoms, 30 k-points, bands at 5 k-points): 3.0 min on 16 vCPUs (AMD EPYC).", "Our DFT code, r²SCAN single point with band energies (14 atoms, 64 k-points, bands at 4 k-points): 15 s on 4 vCPUs (AMD EPYC).", "Our DFT code, r²SCAN DFPT Γ-point phonons, permittivity and Born charges with their ground state (14 atoms, 48 k-points, further k-points of its own for the field's response): 59 s on 16 vCPUs (AMD EPYC).", "Our DFT code, r²SCAN DFPT Γ-point phonons with their ground state (14 atoms, 192 k-points): 82 s on 16 vCPUs (AMD EPYC).", "pydefect, finite-size charge corrections, 31 runs: 3 to 7 s each on 4 vCPUs, summing to 2.3 min.", "Its runs, timed or not, include those on the perfect crystal, and the semilocal search for the defect's structures."]}}